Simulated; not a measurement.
{"formula": "BiI3", "space_group": "P-31m", "property": "Bader charges", "method": {"name": "r²SCAN+rVV10, with Bader's analysis of the density", "program": "our DFT code", "known_error": "In our tests on over 100 crystals, our DFT code's and VASP's mean charges of an element differed by 0.01 e in the median, and by about 0.3 e at most, in perchlorates, where our DFT code's match a calculation with all the electrons."}, "notes": ["A Bader charge is not an oxidation state: in a salt it's usually smaller, and in an alloy it also counts how the atoms share the space.", "Our own script averages the atoms' charges, and gives any maximum of the density on a bond between two like atoms of a non-metal or metalloid to those atoms.", "The values leave out spin–orbit coupling.", "The remaining notes are on the crystal's structure and ground state.", "Without spin–orbit coupling, the gap in r²SCAN+rVV10 of a compound of Pb, Bi or Po can be far wider than the real one, as it is in PbTe and Bi₂Te₃.", "With spin–orbit coupling a gap in r²SCAN+rVV10 is usually too narrow, so it needn't be nearer the real one than the gap without."], "values": {"mean_charges_e": {"Bi": 1.19, "I": -0.4}, "mean_basin_volumes_Å3": {"Bi": 24.3, "I": 48.9}}, "structure": {"cell": {"a": 7.532, "c": 7.001}, "sites": [["Bi", "2c", "1/3", "2/3", 0], ["I", "6k", 0.3336, 0, 0.2572]], "relaxed_in": "r²SCAN+rVV10", "starting_structure": "a calculated one from the Materials Project"}, "ground_state": {"method": "r²SCAN+rVV10", "program": "our DFT code", "energy_above_hull_meV_per_atom": 0, "magnetic_order": "none"}, "run_times": {"this_property": ["Our DFT code, r²SCAN+rVV10 single point with Bader charges (8 atoms, 150 k-points): 24 s on 4 vCPUs (AMD EPYC)."]}}